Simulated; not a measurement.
{"formula": "La6BiO12", "space_group": "R-3", "property": "vacancy", "of": {"defect": "O vacancy", "site": ["O", "18f", 0.0371, 0.226, 0.4027], "charge": 0}, "method": {"name": "r²SCAN supercell, relaxed in a fixed cell", "program": "dft", "known_error": "In 25 pure metals the vacancy's energy was 0.3 eV from the measured one on average and up to 1.1 eV off, and O's in twelve oxides 0.8 eV and up to 1.9; no alloy or metallic compound was checked, and of magnetic compounds only two oxides, whose O vacancies were 0.3 and 0.9 eV too high."}, "notes": ["It is in a ferromagnetic supercell of 57 atoms that repeats every 10.0 Å.", "An element's sites are numbered in the order in which the structure lists them.", "The values leave out spin–orbit coupling.", "The remaining notes are on the crystal's structure and ground state.", "r²SCAN can give a metal moments that are too large, or that the real one lacks, and can choose the wrong order."], "caution": "Some of these results are doubtful; see the notes after them.", "values": {"formation_energy_with_its_atom_put_in_its_element_eV": -0.24, "the_same_with_no_atom_moved_eV": 1.36, "element_as": "O₂ molecules", "change_of_net_moment_muB": null}, "structure": {"cell": {"a": 10.459, "c": 9.963}, "sites": [["La", "18f", 0.0495, 0.2576, 0.652], ["Bi", "3a", 0, 0, 0], ["O", "18f", 0.0371, 0.226, 0.4027], ["O", "18f", 0.0425, 0.1933, 0.8915]], "relaxed_in": "r²SCAN", "starting_structure": "a calculated one from the Alexandria database"}, "ground_state": {"method": "r²SCAN", "program": "dft", "energy_above_hull_meV_per_atom": 36, "magnetic_order": "ferromagnetic"}, "notes_on_the_results": {"notes": ["Of the sites that DFT relaxed, the cheapest is O1. Since its energy is below zero, the perfect crystal would give up some O to the element.", "Relaxing moves the nearest atoms: 4 La by 0.11 to 0.25 Å outwards.", "It changes the crystal's net moment by −2.31 μB. The supercell loses most of its net moment, so a lone defect's effect on the moment may be very different.", "A learned potential (PET-OMat) gave DFT its first guesses, and found no other low minimum by pushing the atoms around this vacancy. Also relaxed: O2, 0.20 eV higher (its largest move is O's 0.26 Å). That comparison is only on the relaxation's coarser k-points.", "The remaining notes are on the crystal's structure and ground state.", "The ground state's Fermi level lies less than 0.1 eV below a gap of about 2.4 eV, with 1 hole between them for every 19 atoms. The crystal's carriers and moments are those of holes in its anions' p bands. A functional without exact exchange spreads such holes too far, and so can a hybrid on the same symmetric structure. A real crystal would probably trap them, on single anions or in bonds between two, and not be a magnetic metal."]}, "run_times": {"this_property": ["The learned potential PET-OMat, relaxations of a supercell with a vacancy (56 atoms, 2 defect positions): 30 s on 16 vCPUs (Intel Xeon).", "r²SCAN relaxation in a fixed cell, 5 runs (18 k-points, spin-polarised): from 1.7 min to 3.0 min (both of those: 56 atoms, 4 steps) on 16 vCPUs (AMD EPYC), summing to 10 min.", "r²SCAN single point, 3 runs (spin-polarised): from 76 s (56 atoms, 18 k-points) to 2.6 min (19 atoms, 540 k-points) on 16 vCPUs (AMD EPYC), summing to 5.3 min.", "r²SCAN single point (19 atoms, 54 k-points, spin-polarised): 19 s on 4 vCPUs (AMD EPYC).", "r²SCAN single point (56 atoms, 180 k-points, spin-polarised): 9.2 min on 32 vCPUs (Intel Xeon).", "Together these used 9.2 vCPU-hours.", "Its runs, timed or not, include those on the perfect crystal, but not any shared ones behind its element's energy."]}}